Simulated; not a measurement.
{"material": "amorphous Si₆₉Al₃₁ oxynitride with 46% N", "family": "silicate glasses and oxynitrides", "design": {"base": "Si", "second": "Al", "second_percent": 31, "third": null, "third_percent": 0, "fourth": null, "fourth_percent": 0, "nitrogen": 46}, "nominal_atomic_percent": {"Al": 12.4, "N": 27.6, "O": 32.4, "Si": 27.6}, "method": "The learned potential PET-MAD-S 1.6 cooled 6 melts of about 99 atoms (starting temperature 3800 to 4200 K) at 83 to 92 K/ps, with its pressure corrected to DFT's, to 45% of their starting temperature, and then to 300 K in a few ps. r²SCAN+rVV10 then relaxed each glass's atoms and volume at 0 K. Springs kept the hot anions from pairing. So fast a quench leaves more disorder than a real glass has, and the composition may really crystallise or unmix. VASP then calculated the cells in r²SCAN+rVV10 at one k-point, without spin. A cell counts as relaxed if no force is over 0.15 eV/Å. A learned potential proposes how the ions follow a strain or a field, and directions in which it slides are pinned. That can leave one cell's modulus a fifth too high. The moduli are Voigt's averages, an upper bound. Neighbours are counted within 1.32 times the cation's usual distance to its three nearest anions, and their means are over the cations. The mean bond length averages each kind of bond's median. The formation energy is from the elements' crystals and molecules, whose runs had their own cutoff and k-meshes, with no correction. The electrons' responses are plain r²SCAN's. The spectrum is of independent electrons on a finer mesh, with the empty bands raised by HSE06's shift. Tauc's line is fitted where α is 30,000 to 200,000 per cm, and no gap is given where it ends well below the cells' lowest transitions. The index is at 633 nm, from ε∞ in a finite field, with that spectrum's dispersion.", "check_against_measurements": {"summary": "Against measurements on dense films and bulk glasses of oxides and oxynitrides, this method's mean error, and its root-mean-square error in a change, were: density 1% low and 5% (45 cases); Young's modulus 18% low and 21% (29 cases); index 1% high and 3% (34 cases); dielectric constant κ 3% low and 37% (76 cases); Tauc gap 13% low and 23% (31 cases, and 1 with no value). Over amorphous materials of all sorts, they were 1% high and 2% for 50 bond lengths, and 1% high and 13% for 53 coordination numbers. No formation energy or thermal conductivity was compared.", "properties": {"density": {"bar": "met", "least_change_taken_as_resolved": "12%"}, "Young's modulus": {"bar": "missed, with an error in a change of 21% (23% among films), against a bar of 11% and 64% for predicting no change", "least_change_taken_as_resolved": "26%"}, "refractive index": {"bar": "missed, with an error in a change of 4.1% among films, against a bar of 3.5% and 19% for predicting no change", "least_change_taken_as_resolved": "7%"}, "dielectric constant κ": {"bar": "missed, with an error in a change of 37% (45% among films), against a bar of 15% and 90% for predicting no change", "least_change_taken_as_resolved": "45%"}, "Tauc gap": {"bar": "missed, with an error in a change of 23%, against a bar of 9% and 39% for predicting no change", "least_change_taken_as_resolved": "26%"}, "mean bond length": {"bar": "missed, with an error in a change of 2.7% among films, against a bar of 2% and 22% for predicting no change", "least_change_taken_as_resolved": "4%"}, "mean coordination number": {"bar": "missed, with an error in a change of 13% (15% among films), against a bar of 10% and 69% for predicting no change", "least_change_taken_as_resolved": "17%"}}}, "density_g_per_cm3": {"mean": 2.887, "standard_error": 0.041, "cells": 6}, "youngs_modulus_gpa": {"mean": 160.85, "standard_error": 7.491, "cells": 6}, "refractive_index": {"mean": 1.786, "standard_error": 0.012, "cells": 4}, "static_dielectric_constant": {"mean": 7.734, "standard_error": 0.438, "cells": 4}, "tauc_gap_ev": {"mean": 5.339, "standard_error": 0.117, "cells": 4}, "mean_coordination": {"mean": 4.126, "standard_error": 0.032, "cells": 6}, "mean_bond_length_angstrom": {"mean": 1.74, "standard_error": 0.005, "cells": 6}, "formation_energy_ev_per_atom": {"mean": -2.081, "standard_error": 0.015, "cells": 6}, "reuss_lower_bound_on_youngs_modulus_gpa": 144.16, "neighbours": {"Al": {"N": {"number": 2.041, "median_distance_angstrom": 1.881}, "O": {"number": 2.27, "median_distance_angstrom": 1.82}}, "N": {"Al": {"number": 0.921, "median_distance_angstrom": 1.881}, "Si": {"number": 2.268, "median_distance_angstrom": 1.722}}, "O": {"Al": {"number": 0.87, "median_distance_angstrom": 1.82}, "Si": {"number": 1.508, "median_distance_angstrom": 1.642}}, "Si": {"N": {"number": 2.268, "median_distance_angstrom": 1.722}, "O": {"number": 1.774, "median_distance_angstrom": 1.642}}}, "spectrum": {"note": "Near and below the gap it includes the defect states that so fast a quench leaves.", "photon_energy_ev": [4.3, 4.8, 5.3, 5.8, 6.3, 6.8, 7.3, 7.8, 8.3], "epsilon_2": [0.0, 0.004, 0.051, 0.121, 0.277, 0.505, 0.903, 1.341, 1.809]}, "notes_on_the_results": {"remarks": ["HSE06's highest filled and lowest empty levels at Γ, which may be a defect's, lie 4.56, 5.17, 4.59, 4.64 eV apart in the cells. It puts the six levels on each side of the gap 0.95 eV further apart, on average, than r²SCAN does.", "Tauc's line is fitted to the cells' mean r²SCAN spectrum of independent electrons, raised by that much, where α is 30,000 to 200,000 cm⁻¹. α first reaches 10,000 cm⁻¹ at 5.55 eV and 100,000 cm⁻¹ at 6.95 eV.", "The cells' own indices are 1.758, 1.781, 1.789, 1.817, and those cells' mean density is 2.879 g/cm³."]}, "run_times": ["melt and quench on the learned potential PET-MAD-S 1.6 (with VASP's single points, to correct its pressure), 6 runs (95 to 100 atoms): 6,469 to 11,096 s each on 4 vCPUs (AMD EPYC).", "r²SCAN+rVV10 relaxation in VASP, 6 runs (95 to 100 atoms): 175 to 578 s each on 16 vCPUs (AMD EPYC, Intel Xeon).", "r²SCAN response to a field in VASP, 4 runs (95 to 100 atoms): 442 to 1,307 s each on 16 vCPUs (AMD EPYC, Intel Xeon).", "r²SCAN+rVV10 force constants in VASP, 4 runs (95 to 100 atoms): 322 to 520 s each on 16 vCPUs (AMD EPYC, Intel Xeon).", "r²SCAN+rVV10 elastic constants in VASP, 6 runs (95 to 100 atoms): 494 to 1,291 s each on 16 vCPUs (AMD EPYC, Intel Xeon).", "HSE06 levels in VASP, 4 runs (95 to 100 atoms): 109 to 164 s each on 16 vCPUs (AMD EPYC).", "r²SCAN optical spectrum in VASP, 4 runs (95 to 100 atoms): 273 to 603 s each on 16 vCPUs (AMD EPYC, Intel Xeon)."]}